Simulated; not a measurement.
{"formula": "InGa7As8", "space_group": "F-43m", "property": "point defect", "of": {"defect": "As vacancy", "site": ["As", "16e", 0.1298, 0.1298, 0.1298]}, "method": {"name": "DD-RSH-CAM supercell at one k-point, with the atoms held where r²SCAN left them after a search in PBEsol, and corrected for its size", "program": "VASP 6.6.1, with our DFT code for the band gap and the permittivities, and pydefect 0.10.1 for the correction", "known_error": "Seven anion vacancies' levels were 0.2 eV from measured ones on average."}, "notes": ["Charges from +3 to +1 were calculated, in a supercell of 64 atoms whose images lie 11.4 Å apart. There, at one mean-value k-point, away from Γ, VASP relaxed seven defect structures with PBEsol, and then, with r²SCAN, the best at each charge that the defect held. A relaxation stops, often at its first step in the second functional, once it is predicted to gain under 4 meV more in the first or 8 meV in the second, and that gain is counted. One that runs out of steps may have up to 50 meV left. The size correction (after Kumagai and Oba) uses a static permittivity of 14.1. Of two sites it is on the one that is lowest at a charge of +3, by 0.87 eV in PBEsol. Its other charges were started only there, and on another site its levels may differ."], "caution": "Some of these results are doubtful; see the notes after them.", "values": {"host_band_gap_eV": 1.19, "stable_charges": [1, 0], "further_charges_may_be_stable": true, "transition_levels": [{"charges": "+1/0", "above_valence_band_eV": null, "below_conduction_band_eV": null}]}, "structure": {"cell": {"a": 11.448}, "sites": [["In", "4a", 0, 0, 0], ["Ga", "4b", 0.5, 0.5, 0.5], ["Ga", "24g", 0.0001, 0.25, 0.25], ["As", "16e", 0.1298, 0.1298, 0.1298], ["As", "16e", 0.625, 0.625, 0.625]], "relaxed_in": "r²SCAN", "starting_structure": "an ordered model of a disordered alloy, made by putting other elements into a structure from the Materials Project or the Crystallography Open Database and relaxing it with the learned potential PET-OMat"}, "ground_state": {"method": "r²SCAN", "program": "our DFT code", "energy_above_hull_meV_per_atom": 14, "magnetic_order": "none"}, "notes_on_the_results": {"notes": ["VASP then ran DD-RSH-CAM on one of the defect's structures and on the perfect cell, with the atoms held. Those are the states that were stable in r²SCAN or might become so, and the hybrid hasn't tested any other charge. The valence-band top is the perfect cell's highest level, moved by r²SCAN's step from its k-point to the true top, and the gap of 1.2 eV is DD-RSH-CAM's by our DFT code. DD-RSH-CAM's share of exact exchange falls from 100% at short range to 8% at long range, which is the inverse of the crystal's electronic permittivity, and is half way between at 0.4 Å.", "As the Fermi level rises through the gap, the defect's charge seems to go from +1 to 0. (+1/0) isn't settled: at a charge of 0, not every starting structure settled in the search for a distortion that traps its electron. It isn't known whether the defect can turn negative.", "Counting from the valence-band top, the study from r²SCAN's energies, in HSE06's gap of 1.1 eV, has (+1/0) not settled.", "At a charge of +1, its 3 nearest Ga (at first 2.45 Å away) move by up to 0.5 Å outwards, and its nearest In (at first 2.57 Å away) moves about 0.8 Å inwards.", "The study in r²SCAN has these doubts, which the hybrid hasn't tested. A separate search, for the crystal's doping limits, found this defect lower, with a formation energy at the valence-band top of 2.57 eV at a charge of −1, 3.68 eV at −2 and 4.96 eV at −3, though perhaps on another site. So a stable charge or a level may be missing or wrong here.", "The remaining notes are on the crystal's structure and ground state.", "At its size, the gap in r²SCAN is typically 20 to 40% too narrow, by our tests, and can be under half the real one."]}, "run_times": {"this_property": ["Our DFT code, r²SCAN DFPT permittivity and Born charges with their ground state (16 atoms, 5×5×5 k-mesh, 5×5×5 k-mesh for the density and further k-points of its own for the field's response): 60 s on 16 vCPUs (AMD EPYC).", "Our DFT code, RPA@r²SCAN dielectric matrix at one q-point with its ground state (16 atoms, 1 k-point, 1,565 empty bands, 150 eV screening cutoff): 25 s on 16 vCPUs (AMD EPYC).", "Our DFT code, DD-RSH-CAM single point (16 atoms, 4×4×4 k-mesh): 1.9 min on 16 vCPUs (AMD EPYC).", "Our DFT code, r²SCAN single point (16 atoms, 3×3×3 k-mesh): 6 s on 4 vCPUs (AMD EPYC).", "Our DFT code, HSE06 single point (16 atoms, 4×4×4 k-mesh): 68 s on 16 vCPUs (AMD EPYC).", "Our DFT code, r²SCAN single point with band energies (16 atoms, 4×4×4 k-mesh, bands at 4 k-points): 10 s on 4 vCPUs (AMD EPYC).", "Our DFT code, r²SCAN DFPT Γ-point phonons, permittivity and Born charges with their ground state (16 atoms, 5×5×5 k-mesh, 5×5×5 k-mesh for the density and further k-points of its own for the field's response): 1.9 min on 16 vCPUs (AMD EPYC).", "pydefect, finite-size charge corrections, 9 runs: 2 to 4 s each on 4 vCPUs (AMD EPYC), summing to 24 s.", "Its runs, timed or not, include those on the perfect crystal, and the semilocal search for the defect's structures."]}}